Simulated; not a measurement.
{"formula": "Se2S", "space_group": "C2", "property": "point defect", "of": {"defect": "F on S's site"}, "method": {"name": "HSE06 supercell at one k-point, with the atoms held where r²SCAN+rVV10 left them after a search in PBEsol, and corrected for its size", "program": "VASP 6.6.1, with our DFT code for the band gap and the permittivities, and pydefect 0.10.1 for the correction"}, "notes": ["Charges from +1 to −1 were calculated, in a supercell of 48 atoms whose images lie 11.5 Å apart. There, at one mean-value k-point, away from Γ, VASP relaxed eleven defect structures with PBEsol, and then, with r²SCAN+rVV10, the best at each charge that the defect held. A relaxation stops, often at its first step in the second functional, once it is predicted to gain under 4 meV more in the first or 8 meV in the second, and that gain is counted. One that runs out of steps may have up to 50 meV left. The size correction (after Kumagai and Oba) uses a static permittivity of 6.5 to 12.2 by axis.", "Only the nearest neighbours are listed, so longer bonds may be left out.", "The remaining notes are on the crystal's structure and ground state.", "The gap in r²SCAN+rVV10 is typically 20 to 30% too narrow, by our tests."], "values": {"host_band_gap_eV": 2.05, "stable_charges": [1, 0, -1], "transition_levels": [{"charges": "+1/0", "above_valence_band_eV": 0.5, "below_conduction_band_eV": 1.55}, {"charges": "0/-1", "above_valence_band_eV": 1.23, "below_conduction_band_eV": 0.82}]}, "structure": {"cell": {"a": 7.288, "b": 4.448, "c": 4.824, "beta": 90.69}, "sites": [["Se", "4c", 0.1148, 0, 0.3256], ["S", "2a", 0, 0.6933, 0]], "relaxed_in": "r²SCAN+rVV10", "starting_structure": "a calculated one from the Alexandria database"}, "ground_state": {"method": "r²SCAN+rVV10", "program": "our DFT code", "energy_above_hull_meV_per_atom": 35, "magnetic_order": "none"}, "notes_on_the_results": {"notes": ["VASP then ran HSE06 on three of the defect's structures and on the perfect cell, with the atoms held. Those are the states that were stable in r²SCAN or might become so, and the hybrid hasn't tested any other charge. The valence-band top is the perfect cell's highest level, moved by r²SCAN's step from its k-point to the true top, and the gap of 2.0 eV is HSE06's by our DFT code.", "As the Fermi level rises through the gap, the defect's charge goes from +1 to 0, then −1. (+1/0) lies 0.50 eV above the valence-band top and 1.55 eV below the conduction-band bottom. (0/−1) lies 1.23 eV above the valence-band top and 0.82 eV below the conduction-band bottom.", "Counting from the valence-band top, the study from r²SCAN+rVV10's energies, in the same gap, has (+1/0) at 0.39 eV; (0/−1) at 1.08 eV.", "At a charge of +1, it has 1 Se at 1.83 Å, where S had 2 Se at 2.24 Å (of which 1 Se is now 3.22 Å away), and lies 0.7 Å off the site, and one Se atom has moved 0.9 Å away from the defect's site. At a charge of 0, with one unpaired electron and 63% of the atoms' spin on one Se, it has 1 Se at 1.85 Å, where S had 2 Se at 2.24 Å (of which 1 Se is now 3.09 Å away), and lies 0.9 Å off the site. At a charge of −1, it has 1 Se at 1.85 Å, where S had 2 Se at 2.24 Å (of which 1 Se is now 3.28 Å away), and lies 1.1 Å off the site."], "on_the_method": {"known_error": "Twenty donors' levels were 0.13 eV from measured ones on average, but the eight deeper than 0.1 eV were 0.3 off and the worst 1.2."}}, "run_times": {"this_property": ["Our DFT code, r²SCAN single point, 2 runs (3 atoms): 6 s (128 k-points) and 9 s (486 k-points) on 4 vCPUs (Intel Xeon).", "Our DFT code, r²SCAN single point with band energies, 3 runs (3 atoms, 128 k-points): from 6 s (bands at 27 k-points) to 11 s (bands at 215 k-points) on 4 vCPUs (Intel Xeon), summing to 24 s.", "Our DFT code, HSE06 single point with band energies (3 atoms, 180 k-points, bands at 7 k-points): 59 s on 16 vCPUs (Intel Xeon).", "Our DFT code, r²SCAN single point with band energies (3 atoms, 240 k-points, bands at 4 k-points): 4 s on 4 vCPUs (AMD EPYC).", "Our DFT code, r²SCAN DFPT Γ-point phonons, permittivity and Born charges with their ground state (3 atoms, 180 k-points, further k-points of its own for the field's response): 17 s on 16 vCPUs (Intel Xeon).", "pydefect, finite-size charge corrections, 12 runs: 2 to 3 s each on 4 vCPUs, summing to 25 s.", "Its runs, timed or not, include those on the perfect crystal, and the semilocal search for the defect's structures."]}}